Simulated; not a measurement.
{"film": "amorphous Ga–Sn–Zn oxide (Ga:Sn:Zn = 1:2:4)", "defect": "one added H", "series": "Added H atoms in amorphous Ga–Sn–Zn oxide (Ga:Sn:Zn = 1:2:4), from site to site", "method": "Plane-wave PAW DFT in our DFT code, at the one k-point (¼, ¼, ¼) and at the film's own fixed lattice. r²SCAN found the structures, with the middle of a smooth cutoff at 330 eV in the searches and then at 540 eV. HSE06, DD-PBE0 and HISS are single points at those structures, at 510 eV. DD-PBE0 has 1/ε∞ = 0.275 of exact exchange, by the film's calculated ε∞, and HISS is a double range-separated hybrid. An even number of electrons was relaxed without spin, and then tested for a lower magnetic state in r²SCAN, but in the hybrids only at saddles with a narrow gap. \"HSE06, relaxed\" is no single point, but has each structure converged again in HSE06. At each charge DFT relaxed starting structures about the site, and for a full shell that stayed there a learned potential proposed more. The lowest form at the site was taken, which needn't be the lowest in the cell. Where hops were searched, it then settled, step by step, into any lower minimum that it reaches with its electrons kept, either over less than 0.2 eV or, if that minimum is no hop away, by a way no higher than its lowest hop. Values are for the settled form unless they say otherwise. H was searched throughout one sphere, of radius 3.5 Å about an O, so its forms lie at different places. At +1 it's a hydroxyl. At −1 it was searched as H⁻ on metal, and separately as a hydroxyl beside two electrons that metals trap within 4.2 Å of the H, and a level takes the lower of those in each method unless it says otherwise. That second search mostly began by drawing two metals together as the O between them made way, or by making room for a lone pair on any Sn, Sb or Ge. It had no learned potential, hops or settling, so how fast its form arises is unknown, and charge 0 wasn't started from it. A hop moves an O or H by over 1.5 Å to another site, or changes what an H is bonded to. It keeps any trapped electrons at every minimum and saddle on its way, and in r²SCAN has a barrier back of at least 0.15 eV. Its barrier is r²SCAN's highest saddle over the start, with no zero-point energy or correction for images. Where it has several, those within 0.1 eV of that one were tested too, and some lower ones, as where its prefactor is large. Its rate adds the waiting time over any of them that lengthens the wait by a quarter or more in some method. An untested one may still be the slowest. A rate is along that one way, and counts no time in any minimum but the start. A hop's end may fall further. A single hop may be undone, so these aren't the activation energies of diffusion. Climbing-image nudged elastic bands (NEBs) ran towards the likeliest neighbouring minima. A saddle was sought at each hump, and any that converged was relaxed down both sides, until saddles, or NEBs with no hump, joined the two ends, or a few rounds had run. The lowest hops found are given, with each sort of end in turn. Rates are from harmonic transition-state theory with quantum modes and no thermal expansion, times Skodje and Truhlar's tunnelling factor for a parabolic barrier. A prefactor is one saddle's rate divided by exp(−barrier/kT), so it includes the zero-point energy, which the barrier leaves out. Every method's rate has r²SCAN's prefactor, in which any other mode within 15 cm⁻¹ of zero counts as 15. The modes are the whole cell's, at the lower cutoff. Structures and charges are r²SCAN's. A metal counts as bonded to O and to H within 2.35 and 2.2 Å for Ga, 2.6 and 2.35 Å for Sn and 2.5 and 2.25 Å for Zn. A bond to O is broken or made if it passes that by 0.15 Å on both sides. Coordinates are in Å from the O, the vacant site, the H or the middle of two H.", "film's_making": "The film is modelled by 6 cubic and periodic cells of 165 atoms, with no surface and no hydrogen of their own. They're fully oxidised (Ga at +3, Sn at +4, Zn at +2), so no cation dopes them, and they have no carriers. A learned potential cooled each from a melt, at 30 K/ps from 1,900 to 700 K, at no pressure. Its cations began mixed at random, and cells so small can't show whether they would separate. r²SCAN relaxed the cells to zero pressure, though a cube keeps a shear stress, mostly of 1 to 2 GPa, and aged them: it put a vacancy (neutral, and +2) or a proton at each O, or a hydride beside each metal atom, relaxed, undid that and relaxed again, and kept forms that were over 0.04 eV lower with no O–O or metal–metal bond. A wider search can still find lower ones. A sputtered or ALD film isn't made so, and its structure may differ.", "known_errors": "A random sample of defects was repeated, across some tens of amorphous oxides of In or Sn with various other cations. At the same structures, 55 r²SCAN barriers differed in VASP by 0.04 eV (root mean square; 5% of their mean). Against the RPA at the same structures, 227 barriers differed by 14% of their mean in r²SCAN, 8% in HSE06, 7% in DD-PBE0 and 18% in HISS (root mean squares). On average r²SCAN's were 7% lower, and HISS's 7% higher. The following tests are of the same methods in amorphous In–Ga–Zn oxides, and not in this film. At 34 sites r²SCAN's search was repeated with twice the effort and another seed. Of their 50 lowest barriers, 37 stayed within 0.05 eV. The rest moved by a median of 24%, and three several-fold, mostly as the defect began in another form. At the full cutoff and with opposite finite differences, 12 hops' r²SCAN prefactors moved by 0.08 of a decade (root mean square; 20%), but the harmonic approximation itself wasn't tested. Converged again in cells eight times as large, in r²SCAN at the lower cutoff, 61 barriers moved by 0.10 eV (root mean square; 12% of their mean), and most where the defect rearranges the film widely. Nine more had saddles whose filled level lay over r²SCAN's conduction edge or within 0.3 eV of it, and at least four of those ionised. Even with their electrons kept at the defect, the nine fell by 25% on average (17% in HSE06 at those structures), and two by over 75%. ", "lab_check": "Nothing that this method gives for defects in this film has been checked against measurements. Against six measured amorphous oxides with Sn or Mg, HSE06's gaps were on average 31% too narrow, and HISS's and DD-PBE0's 12 and 15% off (root mean squares). What follows is of the same method in oxides of In, Ga and Zn alone. We found no measurement of single hops in a film, or of H⁻'s, so only H⁺'s long-range diffusion was tested. For H⁺ in crystalline In₂O₃, HSE06's diffusivity at 450 °C was 6 times the measured one, within our bar of 30 times, but its activation energy was 44% (0.21 eV) too high, which misses our bar of 25%. In amorphous InGaZnO₄, HSE06's diffusivity (a geometric mean of eight cells) was off from four measured ones by a factor of 12 (from the logarithms' root mean square), within the bar of 30, being about 12 times too low at 100 °C and 19 times too high at 400. Its activation energy was 54% (0.44 eV) over the slope through those four, which misses the bar of 25%, and the other methods' were 46 to 68% over. The search was widened after the first comparison, in which HSE06 had a factor of 14 and 61%. The four are from one study, by way of a later paper's figure, of films rich in H whose ratio we took to be 1:1:1, and don't lie on one line: deuterium's slope up to 200 °C is 0.89 eV, and H's from 300 °C is 1.29. In crystalline ZnO, where we set no bar as measured slopes disagree, HSE06's diffusivity at 300 °C was about 85 times two measured ones, which traps may lower. Models of films' anneals and transistors' drift that were built on like calculations have missed their tests against measurements.", "cell": {"atoms": "Ga10 Sn20 Zn40 O95", "side_Å": 12.75, "film's_density_g/cm³": 5.86}, "site": "cell 5, site 131, an O that was chosen at random, apart from its cell's others", "charges": [{"charge": "+1", "start": {"hydrogen_is": "a hydroxyl", "hydrogen": [{"nearest_O_Å": 0.973, "next_O_Å": 2.27, "between_those_O_Å": 3.24, "nearest_O's_metals": "Zn at 1.99 Å (4 O), Zn at 2.06 Å (4 O), Zn at 2.10 Å (4 O)", "Bader_charge_e": 0.6}]}, "search": "19 relaxations at neighbouring places, 37 NEBs and 46 saddles", "hops": [{"hop": "the proton moves to another O", "saddles_on_the_way": 3, "at_the_highest": "H turns on its O", "H_moves_Å": [3.15], "film's_change": {"furthest_move": "Zn by 0.98 Å", "move_over_0.5_Å": "1 Zn and 1 O", "bonds_broken": "1 Zn–O", "bonds_made": "1 Zn–O"}, "saddle": {"its_unstable_mode_moves_most": "H", "hydrogen": [{"nearest_O_Å": 0.968, "next_O_Å": 2.4, "between_those_O_Å": 2.94, "nearest_O's_metals": "Zn at 1.94 Å (4 O), Zn at 1.98 Å (4 O)", "Bader_charge_e": 0.55}], "atoms_within_3.5_Å_of_the_moving_H_xyz": "H 0.00 0.00 0.00; O -0.75 0.55 -0.27; Zn 0.01 0.81 -2.03; Zn -0.25 -0.59 2.16; O 1.92 0.17 -1.42; Zn -2.55 0.00 0.33; O 1.60 -0.68 1.96; O -1.92 -1.46 1.65; O -0.99 -2.26 -1.64; Zn 2.37 -1.72 -0.89", "imaginary_wavenumber_cm⁻¹": 260}, "end": {"hydrogen_is": "a hydroxyl", "hydrogen": [{"nearest_O_Å": 1.003, "next_O_Å": 1.72, "between_those_O_Å": 2.69, "nearest_O's_metals": "Zn at 1.91 Å (4 O), Sn at 2.08 Å (5 O)"}]}, "end_over_the_start_eV": {"r²SCAN": 0.2, "HSE06": 0.16, "DD-PBE0": 0.15, "HISS": 0.08, "HSE06, relaxed": 0.16}, "barrier_eV": {"HSE06": 0.62, "DD-PBE0": 0.62, "HISS": 0.61, "HSE06, relaxed": 0.62}, "barrier's_range_across_methods": {"eV": 0.01, "percent_of_their_mean": 2}, "zero-point_change_eV": -0.04, "rates": {"100 °C": {"prefactor_THz": 200.0, "log10_of_the_rate_per_second": {"r²SCAN": 6.0, "HSE06": 5.9, "DD-PBE0": 5.9, "HISS": 6.0, "HSE06, relaxed": 5.9}, "range_in_decades": 0.2, "H's_rate_over_D's": 1.4}, "250 °C": {"prefactor_THz": 200.0, "log10_of_the_rate_per_second": {"r²SCAN": 8.4, "HSE06": 8.3, "DD-PBE0": 8.3, "HISS": 8.4, "HSE06, relaxed": 8.3}, "range_in_decades": 0.1, "H's_rate_over_D's": 1.3}, "400 °C": {"prefactor_THz": 200.0, "log10_of_the_rate_per_second": {"r²SCAN": 9.7, "HSE06": 9.6, "DD-PBE0": 9.7, "HISS": 9.7, "HSE06, relaxed": 9.6}, "range_in_decades": 0.1, "H's_rate_over_D's": 1.3}}}, {"hop": "the proton moves to another O", "saddles_on_the_way": 2, "H_moves_Å": [1.27], "film's_change": {"furthest_move": "Zn by 0.80 Å", "move_over_0.5_Å": "1 Zn and 1 Ga", "bonds_broken": "1 Ga–O and 2 Zn–O", "bonds_made": "1 Ga–O and 1 Zn–O"}, "saddle": {"its_unstable_mode_moves_most": "H", "hydrogen": [{"nearest_O_Å": 1.179, "next_O_Å": 1.35, "between_those_O_Å": 2.53, "nearest_O's_metals": "Zn at 2.04 Å (4 O), Sn at 2.05 Å (5 O), Zn at 2.19 Å (4 O)", "Bader_charge_e": 0.62}], "atoms_within_3.5_Å_of_the_moving_H_xyz": "H 0.00 0.00 0.00; O 0.35 1.12 0.05; O -0.53 -1.23 -0.20; Zn -1.60 1.64 -0.23; Zn 0.15 -1.48 -2.03; Zn -0.09 -2.33 1.44; Sn 1.42 1.73 -1.59; O -2.40 0.78 1.24; O 0.43 0.40 -2.77; Zn -2.38 -2.00 0.00; Zn 0.75 2.50 1.71; O -2.20 1.10 -1.99; O 3.11 -0.47 0.95; O 2.05 -2.02 -1.63; Ga -1.62 0.39 2.88; O -0.19 1.48 3.04; O -1.03 -1.37 2.92", "imaginary_wavenumber_cm⁻¹": 954}, "end": {"hydrogen_is": "a hydroxyl", "hydrogen": [{"nearest_O_Å": 0.991, "next_O_Å": 1.95, "between_those_O_Å": 2.86, "nearest_O's_metals": "Zn at 2.07 Å (4 O), Sn at 2.08 Å (5 O), Zn at 2.22 Å (4 O)", "Bader_charge_e": 0.62}]}, "end_over_the_start_eV": {"r²SCAN": 0.42, "HSE06": 0.45, "DD-PBE0": 0.45, "HISS": 0.47, "HSE06, relaxed": 0.45}, "barrier_eV": {"HSE06, relaxed": 0.7}, "barrier's_range_across_methods": {"eV": 0.18, "percent_of_their_mean": 26}, "zero-point_change_eV": -0.18, "rates": {"100 °C": {"prefactor_THz": 26000.0, "log10_of_the_rate_per_second": {"r²SCAN": 7.9, "HSE06": 7.1, "DD-PBE0": 6.7, "HISS": 5.4, "HSE06, relaxed": 7.0}, "range_in_decades": 2.5, "H's_rate_over_D's": 3.7}, "250 °C": {"prefactor_THz": 7200.0, "log10_of_the_rate_per_second": {"r²SCAN": 9.7, "HSE06": 9.2, "DD-PBE0": 8.9, "HISS": 8.0, "HSE06, relaxed": 9.2}, "range_in_decades": 1.8, "H's_rate_over_D's": 2.7}, "400 °C": {"prefactor_THz": 3700.0, "log10_of_the_rate_per_second": {"r²SCAN": 10.8, "HSE06": 10.4, "DD-PBE0": 10.2, "HISS": 9.4, "HSE06, relaxed": 10.4}, "range_in_decades": 1.4, "H's_rate_over_D's": 2.2}}, "notes": ["Its prefactor is unusually large, as the modes are much softer at the saddle. The harmonic rate may be too high, or another of its saddles may limit it."]}, {"hop": "the proton moves to another O", "saddles_on_the_way": 3, "H_moves_Å": [2.62], "film's_change": {"furthest_move": "Zn by 1.27 Å", "move_over_0.5_Å": "2 Zn and 1 O", "bonds_broken": "5 Zn–O", "bonds_made": "1 Ga–O and 3 Zn–O"}, "saddle": {"its_unstable_mode_moves_most": "H", "hydrogen": [{"nearest_O_Å": 1.144, "next_O_Å": 1.37, "between_those_O_Å": 2.51, "nearest_O's_metals": "Zn at 1.96 Å (4 O), Ga at 2.03 Å (5 O), Sn at 2.17 Å (5 O)", "Bader_charge_e": 0.61}], "atoms_within_3.5_Å_of_the_moving_H_xyz": "H 0.00 0.00 0.00; O -0.51 0.82 0.60; O 0.69 -0.99 -0.65; Zn 0.27 2.04 -0.72; Zn -1.04 -1.91 -0.40; O -2.17 -0.50 -1.14; Ga 0.19 0.74 2.51; Zn 1.44 -2.01 0.89; O 0.54 -1.11 2.39; O -0.52 1.44 -2.43; O 2.18 1.87 -0.48; Zn 1.66 -0.94 -2.36; Sn -2.57 1.22 1.16; Zn -1.60 -0.12 -2.97; O -0.26 -3.30 0.84; O 1.55 1.93 2.41", "imaginary_wavenumber_cm⁻¹": 633}, "end": {"hydrogen_is": "a hydroxyl", "hydrogen": [{"nearest_O_Å": 1.03, "next_O_Å": 1.5, "between_those_O_Å": 2.52, "nearest_O's_metals": "Zn at 2.03 Å (4 O), Sn at 2.09 Å (5 O), Ga at 2.22 Å (5 O)", "Bader_charge_e": 0.62}]}, "end_over_the_start_eV": {"r²SCAN": 0.64, "HSE06": 0.66, "DD-PBE0": 0.67, "HISS": 0.7, "HSE06, relaxed": 0.67}, "barrier_eV": {"HSE06": 1.01, "DD-PBE0": 1.03, "HISS": 1.13, "HSE06, relaxed": 1.02}, "barrier's_range_across_methods": {"eV": 0.18, "percent_of_their_mean": 17}, "zero-point_change_eV": -0.14, "other_saddles_that_slow_it": [{"over_r²SCAN's_highest_eV": {"r²SCAN": -0.09, "HSE06": -0.12, "DD-PBE0": -0.13, "HISS": -0.17}, "imaginary_wavenumber_cm⁻¹": 74, "zero-point_change_eV": -0.06, "prefactor_THz": {"100 °C": 65.0, "250 °C": 45.0, "400 °C": 37.0}}], "rates": {"100 °C": {"prefactor_THz": 720.0, "log10_of_the_rate_per_second": {"r²SCAN": 1.7, "HSE06": 1.1, "DD-PBE0": 0.8, "HISS": -0.5, "HSE06, relaxed": 0.9}, "range_in_decades": 2.2, "H's_rate_over_D's": 2.6}, "250 °C": {"prefactor_THz": 260.0, "log10_of_the_rate_per_second": {"r²SCAN": 4.9, "HSE06": 4.5, "DD-PBE0": 4.3, "HISS": 3.4, "HSE06, relaxed": 4.4}, "range_in_decades": 1.5, "H's_rate_over_D's": 2.0}, "400 °C": {"prefactor_THz": 150.0, "log10_of_the_rate_per_second": {"r²SCAN": 6.7, "HSE06": 6.4, "DD-PBE0": 6.3, "HISS": 5.6, "HSE06, relaxed": 6.3}, "range_in_decades": 1.1, "H's_rate_over_D's": 1.7}}, "notes": ["Its rates, and H's over D's (in r²SCAN), count the other saddle given too, while the barrier and the prefactor beside them are those of r²SCAN's highest alone. A height over it is from single points at both saddles, as the search left them, with spin tested only at a narrow gap. Relaxed HSE06 takes HSE06's."]}]}, {"charge": "−1", "start": {"hydrogen_is": "H on metal", "hydrogen": [{"nearest_O_Å": 2.439, "its_metals": "Zn at 1.68 Å (4 O), Zn at 2.09 Å (4 O)", "Bader_charge_e": -0.48}]}, "search": "42 relaxations at neighbouring places, 19 NEBs and 30 saddles", "ionising": "It can give electrons to the conduction band, as it becomes a hydroxyl. In r²SCAN the lowest such way found has its top 1.06 eV over the start. That is only an upper bound, and has no rate, since the band lies well over its true edge at this k-point.", "hops": [{"hop": "H moves among the metals", "saddles_on_the_way": 2, "H_moves_Å": [3.43], "film's_change": {"furthest_move": "O by 0.91 Å", "move_over_0.5_Å": "1 O", "bonds_broken": "1 Zn–O"}, "saddle": {"its_unstable_mode_moves_most": "H", "hydrogen": [{"nearest_O_Å": 2.378, "its_metals": "Zn at 2.06 Å (4 O), Sn at 2.07 Å (5 O)", "Bader_charge_e": -0.48}], "atoms_within_3.5_Å_of_the_moving_H_xyz": "H 0.00 0.00 0.00; Zn -0.87 1.81 -0.43; Sn -0.18 -0.46 -2.01; Zn 0.73 -2.09 0.59; O -1.99 -0.01 -1.29; O 1.48 -1.51 -1.33; O 0.25 1.57 -2.01; O 1.35 -1.02 2.09; Zn -2.61 -0.75 0.37; O -1.94 -0.43 2.16; Zn 1.88 2.06 1.16; O -1.12 -2.69 0.93; O 0.22 2.98 0.79; O 3.04 0.66 0.47", "imaginary_wavenumber_cm⁻¹": 257}, "end": {"hydrogen_is": "H on metal", "hydrogen": [{"nearest_O_Å": 2.44, "its_metals": "Zn at 1.62 Å (3 O), Sn at 1.89 Å (5 O)", "Bader_charge_e": -0.45}]}, "end_over_the_start_eV": {"r²SCAN": -0.07, "HSE06": -0.06, "DD-PBE0": -0.06, "HISS": -0.08, "HSE06, relaxed": -0.05}, "barrier_eV": {"HSE06": 0.6, "DD-PBE0": 0.62, "HISS": 0.8, "HSE06, relaxed": 0.61}, "barrier's_range_across_methods": {"eV": 0.25, "percent_of_their_mean": 39}, "zero-point_change_eV": -0.08, "rates": {"100 °C": {"prefactor_THz": 20.0, "log10_of_the_rate_per_second": {"r²SCAN": 5.8, "HSE06": 5.3, "DD-PBE0": 4.9, "HISS": 2.5, "HSE06, relaxed": 5.1}, "range_in_decades": 3.3, "H's_rate_over_D's": 1.4}, "250 °C": {"prefactor_THz": 13.0, "log10_of_the_rate_per_second": {"r²SCAN": 7.8, "HSE06": 7.4, "DD-PBE0": 7.1, "HISS": 5.4, "HSE06, relaxed": 7.3}, "range_in_decades": 2.4, "H's_rate_over_D's": 1.3}, "400 °C": {"prefactor_THz": 11.0, "log10_of_the_rate_per_second": {"r²SCAN": 8.9, "HSE06": 8.6, "DD-PBE0": 8.4, "HISS": 7.0, "HSE06, relaxed": 8.5}, "range_in_decades": 1.9, "H's_rate_over_D's": 1.2}}}, {"hop": "H moves among the metals", "saddles_on_the_way": 1, "H_moves_Å": [2.83], "film's_change": {"furthest_move": "O by 0.60 Å", "move_over_0.5_Å": "1 O and 1 Zn", "bonds_broken": "1 Zn–O"}, "saddle": {"its_unstable_mode_moves_most": "H", "hydrogen": [{"nearest_O_Å": 2.444, "its_metals": "Zn at 1.71 Å (4 O)", "Bader_charge_e": -0.45}], "atoms_within_3.5_Å_of_the_moving_H_xyz": "H 0.00 0.00 0.00; Zn -1.46 0.03 0.90; Zn 1.50 -0.90 1.43; Ga 0.43 2.32 0.42; O -1.72 -1.74 0.02; O 2.06 1.01 0.92; O -0.54 1.64 1.84; O 1.01 2.09 -1.38; O 1.99 -1.91 -0.24; Zn -0.12 1.01 -2.61; Zn 2.65 1.13 -0.99; O -2.92 1.31 0.47; Zn -1.95 -1.85 -1.81; O -0.97 -0.90 -3.18; Zn -2.35 2.32 -1.05; O 0.76 -0.92 3.26", "imaginary_wavenumber_cm⁻¹": 388}, "end": {"hydrogen_is": "H on metal", "hydrogen": [{"nearest_O_Å": 2.246, "its_metals": "Zn at 1.63 Å (4 O), Zn at 2.09 Å (4 O), Sn at 2.13 Å (5 O)", "Bader_charge_e": -0.47}]}, "end_over_the_start_eV": {"r²SCAN": 0.35, "HSE06": 0.39, "DD-PBE0": 0.41, "HISS": 0.48, "HSE06, relaxed": 0.4}, "barrier_eV": {"DD-PBE0": 0.71}, "barrier's_range_across_methods": {"eV": 0.17, "percent_of_their_mean": 25}, "zero-point_change_eV": -0.05, "rates": {"100 °C": {"prefactor_THz": 14.0, "log10_of_the_rate_per_second": {"HSE06": 3.8, "DD-PBE0": 3.5, "HISS": 2.1, "HSE06, relaxed": 3.8}, "range_in_decades": 1.7, "H's_rate_over_D's": 1.5}, "250 °C": {"prefactor_THz": 11.0, "log10_of_the_rate_per_second": {"HSE06": 6.4, "DD-PBE0": 6.2, "HISS": 5.1, "HSE06, relaxed": 6.4}, "range_in_decades": 1.2, "H's_rate_over_D's": 1.4}, "400 °C": {"prefactor_THz": 9.7, "log10_of_the_rate_per_second": {"HSE06": 7.8, "DD-PBE0": 7.7, "HISS": 6.8, "HSE06, relaxed": 7.8}, "range_in_decades": 1.0, "H's_rate_over_D's": 1.4}}, "notes": ["At the saddle, in r²SCAN, the highest filled level lies over the conduction edge or within 0.3 eV of it, so in a larger cell the band may take its electrons."]}], "notes": ["It also shifts to and from a neighbouring place, over less than 0.2 eV and with too low a barrier back to count as a hop."]}], "note_on_the_runs": "A run of rough relaxations has up to four, with the time of all and the steps of the longest.", "run_times": ["rough r²SCAN relaxations of a search, in our DFT code, 17 runs (166 atoms): 148 to 1,631 s each on 4 vCPUs (AMD EPYC, Intel Xeon).", "rough r²SCAN bands, with their saddles and descents, in our DFT code, 56 runs (166 atoms): 292 to 6,860 s each on 4 vCPUs (AMD EPYC, Intel Xeon).", "r²SCAN saddle search and single point, in our DFT code, 6 runs (166 atoms): 192 to 603 s each on 8 vCPUs (AMD EPYC, Intel Xeon).", "single points in HSE06, DD-PBE0, HISS, with the search for lower states, in our DFT code, 9 runs (166 atoms): 668 to 1,208 s each on 16 vCPUs (AMD EPYC, Intel Xeon).", "HSE06 saddle search and single point, in our DFT code, 5 runs (166 atoms): 594 to 1,565 s each on 16 vCPUs (AMD EPYC, Intel Xeon).", "r²SCAN relaxation and single point, in our DFT code, 5 runs (166 atoms): 160 to 567 s each on 8 vCPUs (AMD EPYC, Intel Xeon).", "HSE06 relaxation and single point, in our DFT code, 5 runs (166 atoms): 468 to 666 s each on 16 vCPUs (AMD EPYC, Intel Xeon).", "the whole cell's rough r²SCAN force constants, by finite differences, in our DFT code, 8 runs (166 atoms): 176 to 211 s each on one H100.", "single points in HSE06, DD-PBE0, HISS, with the search for lower states, in our DFT code (166 atoms): 2,484 s on 32 vCPUs (Intel Xeon).", "single points in r²SCAN, HSE06, DD-PBE0, HISS, with the search for lower states, in our DFT code, 2 runs (166 atoms): 45 to 50 s each on one H100."]}